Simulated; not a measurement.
{"fragment": "Ni(acac)", "formula": "NiC5H7O2", "covered_by": "Al*, 12 in the cell, or 12.8 a nm²", "abbreviations": {"acac": "acetylacetonate, C5H7O2"}, "face": "NiAl(110)", "about": "Part of a network of reactions for the thermal atomic layer deposition of NiAl on itself. The slab was cut from the crystal at rev-vdW-DF2's lattice (a = 2.881 Å), and is 6.2 Å thick, with its lowest 50% of atoms held and Al and Ni outermost. In rev-vdW-DF2 it had the lowest surface energy of 8 endings of 5 low-index faces that aren't polar, each in its smallest cell, at chemical potentials midway between those of the film's equilibria with its two neighbouring solids. In rev-vdW-DF2's tests of this slab with Cl, CO and an adatom, a finer k-mesh than the energies' moved an energy of adsorption by up to 0.02 eV (1.2%), a wider cell (where the site was the same) by 0.01 eV (1.1%), and more held layers by 0.04 eV (2.9%), where the percentages are of those energies' mean size.", "method": "Plane-wave PAW DFT in our DFT code. rev-vdW-DF2 made the structures and vibrations, from starts that learned potentials proposed, and r²SCAN+rVV10, optB88-vdW and RPBE are single points on those structures. optB88-vdW is close kin to rev-vdW-DF2, so their agreement shows little. RPBE has no dispersion, so it binds large fragments too weakly, to the slab and to each other. A star marks what is adsorbed. Energies are electronic, with no zero-point energy unless they say so. PET-MAD ran with D3 dispersion. The slab is Al32Ni32, with its lowest 32 atoms held, in a cell of 0.94 nm² by 27.5 Å, with a dipole correction. Its k-mesh is 2×2 shifted for structures and 3×3 for energies, which are extrapolated from a Gaussian smearing of 0.2 eV. Each energy had a search for lower electronic states. rev-vdW-DF2's also tested for a magnet, and the other methods have spin only where it found one. In a bond or a structure the slab's atoms are marked (s) and the layer's (l), and z is from the slab's highest atom under the layer alone. Atoms count as bonded within 1.22 times the sum of their covalent radii plus 0.1 Å, and hollows of different stacking aren't told apart. Wavenumbers are with the slab held still, so by the reduced mass the stretch of a bond to one of its atoms is too low, by up to about half where that atom is much the lighter. The layer is held still too, so the stretch of a heavy atom's bond to one of its light atoms can be several times too low. The layer serves as the surface. Its atoms stay near their places in the lowest arrangement found in which all touch the slab, and none of the slab's moves by over about 1.8 Å. Each energy is taken against that layer alone. Whatever the equation names is added to the whole layer. Whether such a layer would form, or last at a process's temperature, isn't tested here.", "the_layer_alone_in_rev-vdW-DF2": {"copies_by_their_bonds": {"Al to 2 Al and 2 Ni": 8, "Al to 2 Al": 4}, "contacts_of_bonding_length_between_copies": {"Al–Al": 24}}, "known_errors": ["Against 9 binding energies of H, O and small molecules on Ru, Rh and Ir, derived from measurements, the mean absolute error was 0.33 eV (29% of the mean size) in rev-vdW-DF2, 0.49 (43%) in r²SCAN+rVV10, 0.33 (29%) in optB88-vdW and 0.29 (25%) in RPBE. In rev-vdW-DF2, all of them were too strong. RPBE's error is mostly that of NH₃ and two alkanes, which it binds too weakly or not at all. In rev-vdW-DF2, 7 differences between them of over 0.2 eV (0.61 on average) were 25% off, and 100% had the right sign. So rev-vdW-DF2 missed our pass mark (0.2 eV and 25%, with differences under 50% off and 85% right in sign). Trends between faces are barely tested. No measured case had a halogen, a precursor or a large ligand, or was on Mo or a compound.", "In all 26 whole reactions that were checked against tabulated enthalpies (of metal halides, carbonyls and RuO₄), all four methods put the way from the gaseous precursor to the film too far uphill, by a mean 1.6 to 1.9 eV a molecule (47% to 57% of the mean size). Their spread doesn't show this error, and how it's shared among the steps is unknown.", "That check is of clean faces. Among spectators only two values were checked, water's binding among O on Ru and CO's barrier to burning among O on Rh (with 0.44 of a layer, against the measured 0.5), and the mean absolute error was 0.18 eV (20% of the mean size) in rev-vdW-DF2, 0.33 (37%) in r²SCAN+rVV10, 0.18 (21%) in optB88-vdW and 0.27 (30%) in RPBE. These are too few for a pass.", "A lower arrangement may exist. A fragment that is no step's reactant has seldom had such a start.", "Of 161 random states and tops on covered faces, a search twice as long from another seed found one lower by over 0.1 eV for 29 (18%), by 1.12 eV at most, and only a higher one for 25. It found one for 1 of the 2 that had none.", "In 14 random cases with no spin in the narrower cells, VASP's r²SCAN+rVV10 gave the saddles' heights over their two ends within 0.008 eV of this program's on average (1.0% of their mean size), and 0.04 eV at worst."], "search": "The learned potential PET-MAD relaxed 112 starts, and then 96 changes to the lowest. Another learned potential relaxed the lowest again, with more starts. DFT relaxed 6 of the proposed structures. The given state is from one that was taken from the path of a step.", "reaction": "Ni(solid) + 5 CH4(g) + 2 H2O(g) → Ni(acac)* + 8.5 H2(g)", "its_energy_eV": {"covered": {"rev-vdW-DF2": 2.95, "r²SCAN+rVV10": 3.59, "optB88-vdW": 2.69, "RPBE": 4.96, "range": "2.27 eV, 64% of their mean size (0.90 eV without RPBE)", "signs": "agree"}, "clean": {"rev-vdW-DF2": 4.71, "r²SCAN+rVV10": 5.19, "optB88-vdW": 4.41, "RPBE": 6.22}}, "rise_from_the_clean_face_eV": {"rev-vdW-DF2": -1.75, "r²SCAN+rVV10": -1.6, "optB88-vdW": -1.72, "RPBE": -1.26, "range": "0.49 eV, 31% of their mean size (0.15 eV without RPBE)", "signs": "agree"}, "in_rev-vdW-DF2": {"bonded": "Ni to 6 Al; O to 1 Al; O to 2 Al", "bonded_on_the_clean_face": "Ni to 2 Al and 2 Ni; O to 1 Al", "bonds_to_the_slab_Å": {"Ni1–Al(l)": [2.33, 2.48, 2.49, 2.53, 2.54], "Ni1–Al(s)": [2.75], "O7–Al(l)": [1.77], "O15–Al(l)": [1.85, 1.94]}, "own_bonds_Å": {"Ni1–C6": 2.13, "C2–C6": 1.53, "C6–O7": 1.42, "C6–C8": 1.51, "C8–C10": 1.35, "C10–C11": 1.49, "C10–O15": 1.4}, "bader_charge_e": "not given, as its basins were doubtful", "work_function_eV": {"the_layer_alone": 4.4, "with_it": 4.25}, "structure_Å": "Ni1 0.00 0.00 2.46; C2 0.04 0.78 5.26; H3 0.84 1.51 5.09; H4 0.00 0.54 6.34; H5 -0.93 1.22 4.97; C6 0.30 -0.53 4.50; O7 -0.74 -1.45 4.79; C8 1.60 -1.14 4.95; H9 1.43 -1.83 5.79; C10 2.90 -0.97 4.64; C11 4.03 -1.60 5.38; H12 4.73 -0.83 5.75; H13 3.66 -2.17 6.24; H14 4.60 -2.27 4.72; O15 3.33 -0.20 3.56; Al(s) -0.70 -0.99 0.00; Al(l) -1.43 -1.94 3.24; Al(l) 0.88 -2.24 1.87; Al(l) -0.83 2.36 2.04; Al(l) -2.43 0.19 1.95; Al(l) 2.29 -0.01 2.03; Al(l) 4.94 0.24 2.57"}, "notes": ["Ni(acac)* is bound differently on the clean face (Ni to 2 Al and 2 Ni; O to 1 Al), so the two faces' values are of unlike states."], "doubts": ["Some of these results are doubtful; see the notes after them."], "notes_on_the_results": {"doubts": ["In rev-vdW-DF2 1 of 6 starts of Ni(acac)* didn't stay as they were. The lowest of those became Ni* + acac*, 0.11 eV below the given state, which may be short-lived."]}, "run_times": ["a search for a fragment's layers with the learned potential PET-MAD (84 atoms): 852 s on 16 vCPUs (AMD EPYC).", "anneals by molecular dynamics, and relaxations with a learned potential, and not DFT (76 atoms): 113 s on one shared H100.", "relaxations with a learned potential, and not DFT, 2 runs (76 to 91 atoms): 1 to 38 s each on one shared H100.", "rev-vdW-DF2 relaxation of a slab in our DFT code, 11 runs (76 to 91 atoms): 21 to 520 s each on 16 vCPUs (AMD EPYC, Intel Xeon).", "rev-vdW-DF2 single point on a slab in our DFT code, with a search for lower electronic states, 4 runs (76 to 91 atoms): 25 to 753 s each on 16 vCPUs (AMD EPYC, Intel Xeon).", "a search for a fragment's poses with the learned potential PET-MAD (91 atoms): 1,546 s on 16 vCPUs (Intel Xeon).", "r²SCAN+rVV10 single point on a slab in our DFT code, with a search for lower electronic states, 2 runs (76 to 91 atoms): 114 to 127 s each on 16 vCPUs (AMD EPYC, Intel Xeon).", "optB88-vdW single point on a slab in our DFT code, with a search for lower electronic states, 2 runs (76 to 91 atoms): 31 to 40 s each on 16 vCPUs (AMD EPYC).", "RPBE single point on a slab in our DFT code, with a search for lower electronic states, 2 runs (76 to 91 atoms): 27 to 41 s each on 16 vCPUs (AMD EPYC, Intel Xeon).", "rev-vdW-DF2 force constants of an adsorbate by finite differences in our DFT code, 3 runs (91 atoms): 334 to 846 s each on 16 vCPUs (AMD EPYC, Intel Xeon)."]}